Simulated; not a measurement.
{"formula": "LaYMg", "space_group": "Cmcm", "property": "electric field gradients and quadrupole couplings", "method": {"name": "r²SCAN", "program": "dft", "known_error": "In our tests on 74 crystals, none a known magnet or with a U, 83 quadrupole couplings lay typically 10% from the measured ones, but small ones can be far off, and in four salts with nearly degenerate d orbitals Fe's Mössbauer splittings were mostly 1.6 to 3 times too large."}, "notes": ["The gradients are for atoms at rest. Vzz is the tensor's principal value of largest size. A coupling is the size of eQVzz/h, for the isotope's tabulated quadrupole moment Q (Stone, IAEA, INDC(NDS)-0833, 2021).", "The gradients are those of the magnetic state, whose order, uneven filling of the orbitals or slight distortion can give a site a gradient or an asymmetry that the structure's symmetry forbids. Where it makes a site's atoms differ, the largest is given. An NQR line leaves out the hyperfine field of that order, which would split it."], "caution": "Some of these results are doubtful; see the notes after them.", "structure": {"cell": {"a": 5.456, "b": 12.744, "c": 5.436}, "sites": [["La", "4c", 0, 0.0883, 0.25], ["Y", "4c", 0, 0.3995, 0.25], ["Mg", "4c", 0, 0.7512, 0.25]], "relaxed_in": "r²SCAN", "starting_structure": "a calculated one from the Alexandria database"}, "values": {"sites": {"La": {"Vzz_1e21_V_per_m2": -7.88, "asymmetry": 0.54, "Vzz_axis": "along a", "isotope": "139La", "quadrupole_coupling_size_MHz": 39.3, "highest_NQR_line_MHz": 8.16}, "Y": {"Vzz_1e21_V_per_m2": -2.63, "asymmetry": 0.84}, "Mg": {"Vzz_1e21_V_per_m2": -0.12, "asymmetry": 0.14, "isotope": "25Mg", "quadrupole_coupling_size_MHz": 0.565, "highest_NQR_line_MHz": 0.169}}}, "ground_state": {"method": "r²SCAN", "program": "dft", "energy_above_hull_meV_per_atom": 28, "magnetic_order": "ferromagnetic", "kind_of_order_is_decided_in_this_method": false}, "notes_on_the_results": {"notes": ["At Y and Mg, a coarser mesh of k-points may change the gradient by up to a quarter, or by 0.04 × 10²¹ V/m² where it is small.", "Where the asymmetry is near 1, Vzz's sign and axis say little.", "The remaining notes are on the crystal's structure and ground state.", "The magnetic order is undecided, since the lowest states are too close to rank with confidence. DFT often gives a metal weak moments that the real one lacks, so this one's may not be real."]}, "run_times": {"this_property": ["r²SCAN single point with electric field gradients, 2 runs (6 atoms, spin-polarised): 40 s (972 k-points) and 1.9 min (2,200 k-points) on 16 vCPUs (AMD EPYC)."]}}